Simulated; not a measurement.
{"formula": "Sr6CaHf(BO3)6", "space_group": "R-3", "property": "electronic permittivity and Born charges", "method": {"name": "HSE06 perturbation theory, with the ions held, on the structure from r²SCAN", "program": "dft", "known_error": "In our tests of HSE06 on 19 crystals without moments, the electronic permittivity was typically 2% from the measured one, and at worst 35% too low."}, "notes": ["The indices and the reflectance, at normal incidence, hold well below the gap and above the vibrations, and the polarisability is by Clausius and Mossotti's relation. A single permittivity is a mean over directions, and the single index and the reflectance follow from the mean electronic permittivity. The principal indices are listed lowest first, and the birefringence is their spread.", "Tensors have x along a and y in the plane of a and b, and a Born tensor is that of the atom at its site's listed position, with a row for each direction of the field. An element's sites are numbered in the structure's order.", "The structure's stability wasn't tested in HSE06.", "The values leave out spin–orbit coupling.", "The remaining notes are on the crystal's structure and ground state.", "The gap in r²SCAN is typically 20 to 30% too narrow, by our tests."], "structure": {"cell": {"a": 12.291, "c": 9.325}, "sites": [["Sr", "18f", 0.0362, 0.4666, 0.3128], ["Ca", "3a", 0, 0, 0], ["Hf", "3b", 0, 0, 0.5], ["B", "18f", 0.0597, 0.1961, 0.2376], ["O", "18f", 0.0068, 0.2641, 0.1906], ["O", "18f", 0.0345, 0.8669, 0.1538], ["O", "18f", 0.0437, 0.1587, 0.3825]], "relaxed_in": "r²SCAN", "starting_structure": "a calculated one from the Materials Cloud three-dimensional crystals database, as copied in the data set Massive Atomic Diversity"}, "values": {"electronic_permittivity": 2.94, "refractive_index": 1.71, "principal_refractive_indices": [1.707, 1.707, 1.727], "birefringence": 0.02, "reflectance_below_the_gap": 0.069, "electronic_polarisability_Å3_per_formula_unit": 38.1, "electronic_permittivity_tensor": [[2.91, 0, 0], [0, 2.91, 0], [0, 0, 2.98]], "born_charges_e": [{"site": "Sr", "mean": 2.5, "tensor": [[2.54, 0.21, 0.09], [0.16, 2.54, 0.03], [0.14, -0.06, 2.41]]}, {"site": "Ca", "mean": 2.39, "tensor": [[2.22, -0.11, 0], [0.11, 2.22, 0], [0, 0, 2.71]]}, {"site": "Hf", "mean": 4.94, "tensor": [[4.92, 0.01, 0], [-0.01, 4.92, 0], [0, 0, 4.98]]}, {"site": "B", "mean": 2.1, "tensor": [[2.28, -0.8, -0.15], [-0.78, 1.39, -0.8], [-0.21, -0.56, 2.64]]}, {"site": "O1", "mean": -1.9, "tensor": [[-2.16, 0.42, -0.25], [0.54, -1.84, 0.31], [-0.3, 0.27, -1.7]]}, {"site": "O2", "mean": -1.85, "tensor": [[-1.85, -0.16, -0.1], [-0.26, -1.75, -0.3], [-0.22, -0.26, -1.95]]}, {"site": "O3", "mean": -2.07, "tensor": [[-1.51, 0.25, -0.17], [0.24, -2.03, 0.88], [-0.21, 0.97, -2.68]]}]}, "ground_state": {"method": "r²SCAN", "program": "dft", "energy_above_hull_meV_per_atom": 0, "magnetic_order": "none"}, "run_times": {"this_property": ["HSE06 single point (32 atoms, 2×2×2 k-mesh): 16 s on 16 vCPUs (AMD EPYC).", "HSE06 DFPT permittivity and Born charges with their ground state (32 atoms, 2×2×2 k-mesh, further k-points of its own for the field's response): 78 s on 16 vCPUs (AMD EPYC).", "Together these used 25 vCPU-minutes."]}}